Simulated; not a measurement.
{"fragment": "CH3", "formula": "CH3", "covered_by": "CH2CHCH2*, 2 in the cell, or 1.8 a nm²", "face": "Ir(211)", "about": "Part of a network of reactions for the thermal atomic layer deposition of Ir on itself. The slab was cut from the crystal at rev-vdW-DF2's lattice (a = 3.859 Å), and is 8.5 Å thick, with its lowest 50% of atoms held. It has (111) terraces three atoms wide, between (100) steps. In rev-vdW-DF2's tests of this slab with Cl, CO and an adatom, a finer k-mesh than the energies' moved an energy of adsorption by up to 0.008 eV (0.4%), a wider cell (where the site was the same) by 0.009 eV (0.5%), and more held layers by 0.02 eV (1.2%), where the percentages are of those energies' mean size.", "method": "Plane-wave PAW DFT in our DFT code. rev-vdW-DF2 made the structures and vibrations, from starts that learned potentials proposed, and r²SCAN+rVV10, optB88-vdW and RPBE are single points on those structures. optB88-vdW is close kin to rev-vdW-DF2, so their agreement shows little. RPBE has no dispersion, so it binds large fragments too weakly, to the slab and to each other. A star marks what is adsorbed. Energies are electronic, with no zero-point energy unless they say so. PET-MAD ran with D3 dispersion. The slab is Ir72, with its lowest 36 atoms held, in a cell of 1.09 nm² by 25 Å, with a dipole correction. Its k-mesh is 2×2 shifted for structures and 3×3 shifted for energies, which are extrapolated from a Gaussian smearing of 0.2 eV. Each energy had a search for lower electronic states. rev-vdW-DF2's also tested for a magnet, and the other methods have spin only where it found one. In a bond or a structure the slab's atoms are marked (s) and the layer's (l), and z is from the slab's highest atom under the layer alone. Atoms count as bonded within 1.22 times the sum of their covalent radii plus 0.1 Å, and hollows of different stacking aren't told apart. Wavenumbers are with the slab held still, so by the reduced mass the stretch of a bond to one of its atoms is too low, by up to about half where that atom is much the lighter. The layer is held still too, so the stretch of a heavy atom's bond to one of its light atoms can be several times too low. The layer's copies are spectators, and whatever the equation names is added to them. Every structure has that same count, which stay whole on the slab but are arranged anew, and its energy is taken against the layer alone, as its own search arranged it, which needn't be the lowest way. What is added can squeeze the spectators into the rest of a small cell, which can cost more than on a wide face at this coverage. Only a metal atom that is added, bare or in a complex, may bond to spectators, and not if one of its ligands is their like. Any other bond to one counts as another species, and so as another step. Whether such a layer would form, or last at a process's temperature, isn't tested here.", "the_layer_alone_in_rev-vdW-DF2": {"copies_by_their_bonds": {"C to 1 Ir (×2); C to 2 Ir": 2}}, "known_errors": ["Against 9 binding energies of H, O and small molecules on Ru, Rh and Ir, derived from measurements, the mean absolute error was 0.33 eV (29% of the mean size) in rev-vdW-DF2, 0.49 (43%) in r²SCAN+rVV10, 0.33 (29%) in optB88-vdW and 0.29 (25%) in RPBE. In rev-vdW-DF2, all of them were too strong. RPBE's error is mostly that of NH₃ and two alkanes, which it binds too weakly or not at all. In rev-vdW-DF2, 7 differences between them of over 0.2 eV (0.61 on average) were 25% off, and 100% had the right sign. So rev-vdW-DF2 missed our pass mark (0.2 eV and 25%, with differences under 50% off and 85% right in sign). Trends between faces are barely tested. No measured case had a halogen, a precursor or a large ligand, or was on Mo or a compound.", "That check is of clean faces. Among spectators only two values were checked, water's binding among O on Ru and CO's barrier to burning among O on Rh (with 0.44 of a layer, against the measured 0.5), and the mean absolute error was 0.18 eV (20% of the mean size) in rev-vdW-DF2, 0.33 (37%) in r²SCAN+rVV10, 0.18 (21%) in optB88-vdW and 0.27 (30%) in RPBE. These are too few for a pass.", "A lower arrangement may exist. A fragment that is no step's reactant has seldom had such a start.", "Of 161 random states and tops on covered faces, a search twice as long from another seed found one lower by over 0.1 eV for 29 (18%), by 1.12 eV at most, and only a higher one for 25. It found one for 1 of the 2 that had none.", "In 14 random cases with no spin in the narrower cells, VASP's r²SCAN+rVV10 gave the saddles' heights over their two ends within 0.008 eV of this program's on average (1.0% of their mean size), and 0.04 eV at worst."], "search": "The learned potential PET-MAD relaxed 68 starts, and then 32 changes to the lowest. Some were set aside, as it bonded to a spectator (6 starts); a spectator broke up (4 starts). Another learned potential relaxed the lowest again. DFT relaxed 5 of the proposed structures.", "reaction": "CH3(g) → CH3*", "its_energy_eV": {"covered": {"rev-vdW-DF2": -2.56, "r²SCAN+rVV10": -2.56, "optB88-vdW": -2.47, "RPBE": -1.96, "range": "0.60 eV, 25% of their mean size (0.09 eV without RPBE)", "signs": "agree"}, "clean": {"rev-vdW-DF2": -2.71, "r²SCAN+rVV10": -2.73, "optB88-vdW": -2.6, "RPBE": -2.18}}, "rise_from_the_clean_face_eV": {"rev-vdW-DF2": 0.15, "r²SCAN+rVV10": 0.17, "optB88-vdW": 0.13, "RPBE": 0.22, "range": "0.09 eV, 54% of their mean size (0.04 eV without RPBE)", "signs": "agree"}, "in_rev-vdW-DF2": {"bonded": "C to 2 Ir; H to 1 Ir", "bonded_on_the_clean_face": "C to 2 Ir; H to 1 Ir", "bonds_to_the_slab_Å": {"C1–Ir(s)": [2.1, 2.38], "H3–Ir(s)": [1.9]}, "own_bonds_Å": {"C1–H2": 1.1, "C1–H3": 1.18, "C1–H4": 1.1}, "bader_charge_e": -0.19, "bader_charges_e": {"C1": -0.25, "H2": 0.04, "H3": -0.02, "H4": 0.04}, "work_function_eV": {"the_layer_alone": 4.35, "with_it": 4.28}, "wavenumbers_cm-1": "101 212 286 470 663 728 1212 1283 1442 2192 2935 3017", "to_the_nearest_spectators_Å": ["H3–H(l) 2.45", "C1–H(l) 2.93"], "structure_Å": "C1 0.00 0.00 1.72; H2 -0.72 -0.40 2.45; H3 0.84 -0.82 1.81; H4 0.50 0.91 2.09; Ir(s) 1.01 -1.24 -0.04; Ir(s) -1.09 0.41 -0.03; H(l) 2.83 -2.05 2.54; H(l) -2.24 1.69 2.57"}, "run_times": ["a search for a fragment's layers with the learned potential PET-MAD (136 atoms): 4,141 s on 16 vCPUs (AMD EPYC).", "anneals by molecular dynamics, and relaxations with a learned potential, and not DFT (88 atoms): 62 s on one shared H100.", "relaxations with a learned potential, and not DFT, 2 runs (88 to 92 atoms): 1 to 2 s each on one shared H100.", "rev-vdW-DF2 relaxation of a slab in our DFT code, 9 runs (88 to 92 atoms): 135 to 513 s each on 16 vCPUs (AMD EPYC, Intel Xeon).", "rev-vdW-DF2 single point on a slab in our DFT code, with a search for lower electronic states, 4 runs (88 to 92 atoms): 65 to 674 s each on 16 vCPUs (AMD EPYC, Intel Xeon).", "a search for a fragment's poses with the learned potential PET-MAD (76 atoms): 138 s on 16 vCPUs (Intel Xeon).", "a search for a fragment's poses among spectators with the learned potential PET-MAD (92 atoms): 570 s on 16 vCPUs (Intel Xeon).", "r²SCAN+rVV10 single point on a slab in our DFT code, with a search for lower electronic states, 2 runs (88 to 92 atoms): 243 to 556 s each on 16 vCPUs (AMD EPYC, Intel Xeon).", "optB88-vdW single point on a slab in our DFT code, with a search for lower electronic states, 2 runs (88 to 92 atoms): 54 to 123 s each on 16 vCPUs (AMD EPYC, Intel Xeon).", "RPBE single point on a slab in our DFT code, with a search for lower electronic states, 2 runs (88 to 92 atoms): 40 to 61 s each on 16 vCPUs (AMD EPYC).", "rev-vdW-DF2 force constants of an adsorbate by finite differences in our DFT code (92 atoms): 419 s on 16 vCPUs (AMD EPYC)."]}